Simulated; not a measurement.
{"formula": "ZrSn3F10", "space_group": "Cmcm", "property": "dielectric response", "method": {"name": "r²SCAN perturbation theory, at 0 K", "program": "dft"}, "notes": ["The indices and the reflectance, at normal incidence, hold well below the gap and above the vibrations, and the polarisability is by Clausius and Mossotti's relation. A single permittivity is a mean over directions, and the single index and the reflectance follow from the mean electronic permittivity. The principal indices are listed lowest first, and the birefringence is their spread.", "Tensors have x along a and y in the plane of a and b, and a Born tensor is that of the atom at its site's listed position, with a row for each direction of the field. An element's sites are numbered in the structure's order.", "The listed frequencies are harmonic, at Γ and transverse, with each degenerate set given once, and a negative one is imaginary. Stability away from Γ wasn't calculated.", "The values leave out spin–orbit coupling.", "The remaining notes are on the crystal's structure and ground state.", "The gap of a halide in r²SCAN is typically 25 to 35% too narrow, by our tests."], "values": {"static_permittivity": null, "electronic_permittivity": 3.19, "ionic_permittivity": null, "refractive_index": 1.79, "principal_refractive_indices": [1.757, 1.765, 1.837], "birefringence": 0.08, "reflectance_below_the_gap": 0.08, "electronic_polarisability_Å3_per_formula_unit": 21.0, "static_permittivity_tensor": null, "electronic_permittivity_tensor": [[3.12, 0, 0], [0, 3.09, 0], [0, 0, 3.37]], "born_charges_e": [{"site": "Zr", "mean": 5.06, "tensor": [[4.13, 0, 0], [0, 5.05, 0], [0, 0, 5.99]]}, {"site": "Sn1", "mean": 3.14, "tensor": [[3.03, 0, 0], [0, 2.65, 0], [0, 0, 3.73]]}, {"site": "Sn2", "mean": 3.24, "tensor": [[3.27, 0.03, 0], [0.29, 3.12, 0], [0, 0, 3.32]]}, {"site": "F1", "mean": -1.54, "tensor": [[-1.53, 0, 0], [0, -1.29, 0.43], [0, 0.76, -1.79]]}, {"site": "F2", "mean": -1.41, "tensor": [[-1.42, 0, 0], [0, -0.95, 0.44], [0, 0.56, -1.85]]}, {"site": "F3", "mean": -1.47, "tensor": [[-1.34, 0.9, 0], [0.77, -1.87, 0], [0, 0, -1.19]]}, {"site": "F4", "mean": -1.46, "tensor": [[-1.28, -0.04, -0.32], [-0.13, -1.43, 0.55], [-0.15, 0.57, -1.67]]}], "infrared_active_frequencies_cm-1": [-42, 46, 55, 60, 89, 99, 104, 111, 111, 159, 165, 177, 185, 195, 203, 230, 239, 243, 255, 264, 280, 291, 320, 323, 328, 361, 367, 372, 384, 430, 479, 580], "permittivity_that_each_adds": null, "other_optical_frequencies_cm-1": [-55, -44, -26, 20, 41, 42, 57, 67, 74, 81, 86, 91, 101, 102, 110, 131, 134, 146, 155, 166, 185, 194, 196, 196, 207, 215, 232, 235, 239, 240, 242, 268, 272, 273, 277, 278, 288, 289, 307, 331, 336, 369, 372, 376, 388, 409, 437, 494, 578], "highest_polar_longitudinal_frequency_cm-1": 591}, "structure": {"cell": {"a": 11.414, "b": 12.506, "c": 5.846}, "sites": [["Zr", "4c", 0, 0.1822, 0.25], ["Sn", "4c", 0, 0.6359, 0.25], ["Sn", "8g", 0.2173, 0.9127, 0.25], ["F", "8e", 0.3292, 0, 0], ["F", "8f", 0, 0.1008, 0.5426], ["F", "8g", 0.1582, 0.0861, 0.25], ["F", "16h", 0.109, 0.2804, 0.0284]], "relaxed_in": "r²SCAN", "starting_structure": "a guess, made by putting other elements into another crystal's structure, and relaxing or resizing it with learned potentials"}, "ground_state": {"method": "r²SCAN", "program": "dft", "energy_above_hull_meV_per_atom": 68, "magnetic_order": "none"}, "notes_on_the_results": {"notes": ["The static permittivity is too unsure to count as a result. A vibration at Γ is imaginary, at 55i cm⁻¹, so in r²SCAN the crystal would distort, unless zero-point motion or heat holds it. The ions' response holds only at a minimum. Moving the atoms along the vibration at 55i cm⁻¹ would lower the space group to C222_1. From the electrons and the real vibrations alone, the static permittivity would be 32.5 along a, 15.1 along b and 55.7 along c, with a mean of 34.4. That leaves out a polar vibration that came out imaginary or at zero, so a real crystal's value may be far higher for a field along that vibration's dipole.", "The lowest optical vibration's kinetic energy is 89% F and 11% Sn, and the highest one's 96% F.", "By site, the lowest vibration's kinetic energy is 31% F4, 28% F3, 27% F2 and 11% Sn2.", "The structure's symmetry forbids piezoelectricity."], "on_the_method": {"known_error": "In our tests against measurements, in r²SCAN, electronic permittivities under 5, in transition metals' compounds, were typically 10% off (4 crystals)."}}, "run_times": {"this_property": ["r²SCAN DFPT Γ-point phonons, permittivity and Born charges with their ground state (28 atoms, 24 k-points, further k-points of its own for the field's response): 99 s on 16 vCPUs (Intel Xeon)."]}}